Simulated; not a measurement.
{"formula": "Ba2Ag3AuSb4", "space_group": "P-4m2", "property": "orbital make-up of the electronic states", "method": {"name": "r²SCAN+rVV10, with Löwdin's projections of the states", "program": "our DFT code", "known_error": "In our tests on 61 crystals, our DFT code and VASP agreed within 0.05 eV on a centre and 1 point on a share nine times in ten, but another choice of orbitals often changes a share by 10 to 60% of itself, and typically moves a centre by 0.1 eV, or by 0.3 for an early metal's d and 0.7 for a metal's p."}, "notes": ["Our DFT code projects the states on free atoms' orbitals, made orthogonal by Löwdin's method, and our own script averages over energy, so counts and shares are approximate.", "A shell's centre is the mean energy of the middle 80% of its filled states, over all its element's atoms, and its marks are the means around their 10% and 90% points. Its count includes its share of the bonds, so a formally empty shell has one too.", "Energies are from the Fermi level, and states are counted down to −12 eV, or −17 for Ba 5p, Sb 5s and Sb 5p. A shell may have gaps between its marks, so its centre is a mean and needn't be a level. Weight in a distant band can pull a mark far out, and the centre too.", "Densities of states are of both spins, and are converged to about 5%, except beside narrow peaks and in dips. Those at the Fermi level are averaged over about 0.1 eV, so beside a steep edge they take in its tail.", "The rest of the states lies in shells that aren't named, such as most elements' outer s, or in no orbital, as between the atoms. Most metals' empty p shells aren't projected on, so their neighbours' counts and shares take in part of that weight.", "The empty d shell of Ba is projected on for the shares, and not for the counts.", "The d shell of Ba is wide enough to take in part of the neighbours' states, so its weight at the Fermi level can be too high.", "These states are calculated without spin–orbit coupling, which would split Au 5d, Ba 5p and Sb 5p."], "values": {"filled_shells": {"Ba 5p": {"electrons_per_atom": 6.0, "centre_eV": -13.79, "lower_mark_eV": -13.9, "upper_mark_eV": -13.4}, "Ag 4d": {"electrons_per_atom": 9.8, "centre_eV": -5.08, "lower_mark_eV": -5.8, "upper_mark_eV": -3.9}, "Au 5d": {"electrons_per_atom": 9.8, "centre_eV": -4.52, "lower_mark_eV": -5.4, "upper_mark_eV": -2.9}, "Sb 5s": {"electrons_per_atom": 1.8, "centre_eV": -9.37, "lower_mark_eV": -10.7, "upper_mark_eV": -3.7}, "Sb 5p": {"electrons_per_atom": 4.0, "centre_eV": -2.81, "lower_mark_eV": -5.8, "upper_mark_eV": -0.6}}, "states_at_the_fermi_level_per_eV_per_atom": 0.34, "mean_states_per_eV_per_atom_in_ranges_from_the_fermi_level": {"−1.5 to 0 eV": 0.47, "−0.3 to 0 eV": 0.42, "0 to 0.3 eV": 0.28, "0 to 1.5 eV": 0.19}, "shares_at_the_fermi_level_percent": {"Sb 5p": 64, "Ba 5d": 13, "Ag 4d": 8, "Au 5d": 4, "Sb 5s": 4, "the rest": 7}, "states_at_the_fermi_level_per_eV_per_atom_of_its_element": {"Ba 5d": 0.22, "Ag 4d": 0.091, "Au 5d": 0.15, "Sb 5s": 0.031, "Sb 5p": 0.53}}, "structure": {"cell": {"a": 4.845, "c": 11.359}, "sites": [["Ba", "2g", 0, 0.5, 0.2411], ["Ag", "1a", 0, 0, 0], ["Ag", "2g", 0, 0.5, 0.6318], ["Au", "1b", 0.5, 0.5, 0], ["Sb", "1c", 0.5, 0.5, 0.5], ["Sb", "1d", 0, 0, 0.5], ["Sb", "2g", 0, 0.5, 0.8713]], "relaxed_in": "r²SCAN+rVV10", "starting_structure": "a calculated one from the Alexandria database"}, "ground_state": {"method": "r²SCAN+rVV10", "program": "our DFT code", "energy_above_hull_meV_per_atom": 24, "magnetic_order": "none"}, "notes_on_the_results": {"notes": ["Within 1.5 eV of the Fermi level the density of states, per eV and atom and averaged over about 0.1 eV, is highest (0.58) at −1.40 eV. Within 1.5 eV of the Fermi level it is lowest (0.098) at +0.90 eV."]}, "run_times": {"this_property": ["Our DFT code, r²SCAN+rVV10 single point with density of states, 2 runs (10 atoms, 192 k-points, 1,176-point k-mesh for the density of states): 52 to 64 s each on 16 vCPUs (AMD EPYC).", "Of these, the runs added for the analysis of the shells (methods run: r²SCAN+rVV10) used 14 vCPU-minutes.", "Of these, the runs added for the analysis of the Fermi level (methods run: r²SCAN+rVV10) used 17 vCPU-minutes.", "A calculation may also rest on runs that weren't added for it."]}}